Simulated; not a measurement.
{"step": "BHOH* → BOH* + H*", "face": "Ru(0001)", "about": "Part of a network of reactions for the thermal atomic layer deposition of Ru on itself. The slab was cut from the crystal at rev-vdW-DF2's lattice (a = 2.711, c = 4.276 Å), and is 6.4 Å thick, with its lowest 50% of atoms held. In rev-vdW-DF2's tests of this slab with Cl, CO and an adatom, a finer k-mesh than the energies' moved an energy of adsorption by up to 0.01 eV (0.5%), a wider cell (where the site was the same) by 0.01 eV (0.6%), and more held layers by 0.07 eV (3.3%), where the percentages are of those energies' mean size.", "method": "Plane-wave PAW DFT in our DFT code. rev-vdW-DF2 made the structures and vibrations, from starts that learned potentials proposed, and r²SCAN+rVV10, optB88-vdW and RPBE are single points on those structures. optB88-vdW is close kin to rev-vdW-DF2, so their agreement shows little, and RPBE has no dispersion, so it binds large fragments too weakly. A star marks what is adsorbed. Each fragment is alone in its cell on a clean face, where a film that grows is crowded and rough. Energies are electronic, with no zero-point energy unless they say so. The slab is Ru64, with its lowest 32 atoms held, in a cell of 1.02 nm² by 22.5 Å, with a dipole correction. Its k-mesh is 2×2 shifted for structures and 3×3 shifted for energies, which are extrapolated from a Gaussian smearing of 0.2 eV. Each energy had a search for lower electronic states. rev-vdW-DF2's also tested for a magnet, and the other methods have spin only where it found one. Wavenumbers are with the slab held still, so by the reduced mass the stretch of a bond to one of its atoms is too low, by up to about half where that atom is much the lighter. Reactants and products are each at their lowest found, and apart, from runs that aren't among those timed here. Atoms count as bonded within 1.22 times the sum of their covalent radii plus 0.1 Å, and hollows of different stacking aren't told apart.", "search": "The learned potential PET-MAD began 18 scans and 40 guesses with the bonds half made, and refined the lowest, which it also tried at 24 other places. Another learned potential climbed from 32 copies of the lowest tops. DFT tried 1 of the lowest paths, and a lower one may exist. Moves between sites and conformers are taken to be faster than the step. One calculator jumped between all these structures, which is the likely cause of any warning on its trajectory's energy.", "known_errors": ["Against 15 barriers of small molecules on Ru, Rh, Ir and NiAl, derived from measurements (three are those of functionals that match molecular beams, one of them RPBE), the mean absolute error was 0.41 eV (46% of the mean size) in rev-vdW-DF2, 0.50 (55%) in r²SCAN+rVV10, 0.35 (39%) in optB88-vdW and 0.16 (18%) in RPBE. On average rev-vdW-DF2 put the 7 from the gas 0.56 eV (77%) too low, the 5 splittings on the surface 0.29 eV (31%) too low and the 3 recombinations 0.28 eV (22%) too high. In rev-vdW-DF2, 29 differences between them of over 0.2 eV (0.87 on average) were 58% off, and 86% had the right sign. So rev-vdW-DF2 missed our pass mark (0.2 eV and 25%, with differences under 50% off and 85% right in sign). RPBE met it. Trends between faces are barely tested. No measured case had a halogen, a precursor or a large ligand, or was on Mo or a silicide.", "A random 162 steps were searched again on PET-MAD alone, about three times as hard and from another seed. In rev-vdW-DF2 its top was over 0.1 eV lower (about 14% of a typical barrier) in 24, and that much higher in 11. Only 10 of the lower ones were converged saddles that lead to the products, and those were at most 0.5 eV lower.", "As a test of the program alone, VASP made r²SCAN+rVV10 single points on the same structures for 1099 steps of smaller fragments without spin. Its barriers differed from our DFT code's by a mean 0.004 eV (0.6% of their mean size), and by at most 0.03."], "outcome": "The top is a saddle that was converged on DFT's forces, with a negative curvature along its mode. DFT relaxations from its two sides gave the structures before and after it. Those could stop at 0.05 eV/Å, so either may be a shelf and no true minimum. The B–H distance is already 1.53 Å in the minimum before this saddle, as such a bond is stretched in the reactant too. DFT also followed that first stretch, and its top lies 0.01 eV lower in rev-vdW-DF2, though that is no converged saddle.", "top_above_the_reactants_eV": {"rev-vdW-DF2": 0.0, "r²SCAN+rVV10": 0.0, "optB88-vdW": 0.0, "RPBE": 0.01, "range": "0.01 eV, of values near zero (0.00 eV without RPBE)"}, "reaction_energy_eV": {"rev-vdW-DF2": -0.18, "r²SCAN+rVV10": -0.18, "optB88-vdW": -0.18, "RPBE": -0.16, "range": "0.02 eV, 11% of their mean size (0.00 eV without RPBE)", "signs": "agree"}, "rates": {"about": "By transition-state theory, at kT/h over the highest in free energy of the top and the two sides, with no tunnelling, diffusion or count of equivalent paths. Where two fragments meet, a constant is per site, and is to be multiplied by both coverages. The adsorbate's atoms vibrate harmonically on a rigid slab, with imaginary modes and those under 50 cm⁻¹ raised to that, which understates the entropy of what is loosely bound.", "°C": [200, 300, 400], "forward": {"rev-vdW-DF2_zero_point_change_to_the_top_eV": -0.04, "rev-vdW-DF2_prefactor_over_the_top_at_300_°C_per_s": "7.3e+12", "log10_rate_constant_per_s": {"rev-vdW-DF2": [13.0, 13.1, 13.1], "r²SCAN+rVV10": [13.0, 13.1, 13.1], "optB88-vdW": [13.0, 13.1, 13.1], "RPBE": [13.0, 13.1, 13.1], "range": [0.0, 0.0, 0.0], "range_without_RPBE": [0.0, 0.0, 0.0]}}, "backward": {"rev-vdW-DF2_zero_point_change_to_the_top_eV": 0.0, "rev-vdW-DF2_prefactor_over_the_top_at_300_°C_per_s": "4.4e+12", "log10_rate_constant_per_s": {"rev-vdW-DF2": [10.4, 10.9, 11.2], "r²SCAN+rVV10": [10.4, 10.9, 11.3], "optB88-vdW": [10.4, 10.9, 11.3], "RPBE": [10.7, 11.1, 11.4], "range": [0.3, 0.2, 0.2], "range_without_RPBE": [0.0, 0.0, 0.1]}}}, "in_rev-vdW-DF2": {"apart": {"BHOH*": "B to 3 Ru; H to 1 Ru", "BOH*": "B to 3 Ru", "H*": "H to 3 Ru"}, "along_the_path": {"before": {"eV_against_the_top_on_the_structures_mesh": -0.01, "parting_B1–H2_Å": 1.53, "bonded": "B to 3 Ru; H to 1 Ru"}, "top": {"eV_against_the_top_on_the_structures_mesh": 0.0, "parting_B1–H2_Å": 1.82, "bonded": "B to 3 Ru; H to 1 Ru"}, "after": {"eV_against_the_top_on_the_structures_mesh": -0.21, "parting_B1–H2_Å": 3.1, "bonded": "B to 3 Ru; H to 3 Ru"}}, "at_the_top": {"bonds_to_the_slab_Å": {"B1–Ru(s)": [2.07, 2.23, 2.29], "H2–Ru(s)": [1.64]}, "own_bonds_Å": {"B1–O3": 1.36, "O3–H4": 0.97}, "bader_charge_e": -0.01, "bader_charges_e": {"B1": 0.89, "H2": -0.13, "O3": -1.36, "H4": 0.59}, "work_function_eV": {"clean": 5.3, "with_it": 5.15}, "d_band_centre_of_the_bonded_atoms_when_clean_eV": -1.46, "largest_move_of_a_slab_atom_Å": 0.1, "wavenumbers_cm-1": "198i 104 166 176 317 343 352 401 916 1269 1923 3684", "structure_Å": "B1 0.00 0.00 1.54; H2 -0.08 1.81 1.69; O3 -0.05 -0.25 2.87; H4 0.03 -1.19 3.10; Ru(s) -1.45 -0.96 0.04; Ru(s) 1.34 -0.95 0.04; Ru(s) -0.05 1.47 0.09"}}, "run_times": ["a search for a fragment's poses with the learned potential PET-MAD (68 atoms): 198 s on 16 vCPUs (AMD EPYC).", "a search for a step's saddles with the learned potential PET-MAD (68 atoms): 657 s on 16 vCPUs (Intel Xeon).", "rev-vdW-DF2 search for a saddle and its ends in our DFT code, with the learned potential PET-MAD choosing the steps, 2 runs (68 atoms): 152 to 716 s each on 16 vCPUs (AMD EPYC, Intel Xeon).", "rev-vdW-DF2 relaxation of a slab in our DFT code (64 atoms): 29 s on 16 vCPUs (AMD EPYC).", "rev-vdW-DF2 single point on a slab in our DFT code, with a search for lower electronic states, 3 runs (64 to 68 atoms): 16 to 577 s each on 16 vCPUs (AMD EPYC, Intel Xeon).", "r²SCAN+rVV10 single point on a slab in our DFT code, with a search for lower electronic states, 2 runs (64 to 68 atoms): 130 to 204 s each on 16 vCPUs (AMD EPYC).", "optB88-vdW single point on a slab in our DFT code, with a search for lower electronic states, 2 runs (64 to 68 atoms): 32 to 141 s each on 16 vCPUs (AMD EPYC, Intel Xeon).", "RPBE single point on a slab in our DFT code, with a search for lower electronic states, 2 runs (64 to 68 atoms): 24 to 33 s each on 16 vCPUs (AMD EPYC).", "searches for saddles and their ends with a learned potential, and not DFT (68 atoms): 15 s on one shared H100.", "rev-vdW-DF2 force constants of an adsorbate by finite differences in our DFT code (68 atoms): 583 s on 16 vCPUs (Intel Xeon)."]}